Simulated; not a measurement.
{"formula": "Ag5BiSe6", "space_group": "C2/m", "property": "orbital make-up of the electronic states", "method": {"name": "r²SCAN, with Löwdin's projections of the states", "program": "our DFT code", "known_error": "In our tests on 61 crystals, our DFT code and VASP agreed within 0.05 eV on a centre and 1 point on a share nine times in ten, but another choice of orbitals often changes a share by 10 to 60% of itself, and typically moves a centre by 0.1 eV, or by 0.3 for an early metal's d and 0.7 for a metal's p."}, "notes": ["Our DFT code projects the states on free atoms' orbitals, made orthogonal by Löwdin's method, and our own script averages over energy, so counts and shares are approximate.", "A shell's centre is the mean energy of the middle 80% of its filled states, over all its element's atoms, and its marks are the means around their 10% and 90% points. Its count includes its share of the bonds, so a formally empty shell has one too.", "Energies are from the Fermi level, and states are counted down to −12 eV, or −17 for Bi 6s, Bi 6p and Se 4p. A shell may have gaps between its marks, so its centre is a mean and needn't be a level. Weight in a distant band can pull a mark far out, and the centre too.", "Densities of states are of both spins, and are converged to about 5%, except beside narrow peaks and in dips. Those at the Fermi level are averaged over about 0.1 eV, so beside a steep edge they take in its tail.", "The rest of the states lies in shells that aren't named, such as most elements' outer s, or in no orbital, as between the atoms. Most metals' empty p shells aren't projected on, so their neighbours' counts and shares take in part of that weight.", "These states are calculated without spin–orbit coupling, which would split Bi 6p and Se 4p."], "values": {"filled_shells": {"Ag 4d": {"electrons_per_atom": 9.7, "centre_eV": -4.11, "lower_mark_eV": -5.2, "upper_mark_eV": -2.6}, "Bi 6s": {"electrons_per_atom": 1.9, "centre_eV": -10.66, "lower_mark_eV": -14.0, "upper_mark_eV": -4.5}, "Bi 6p": {"electrons_per_atom": 2.3, "centre_eV": null, "lower_mark_eV": null, "upper_mark_eV": -1.2}, "Se 4p": {"electrons_per_atom": 4.6, "centre_eV": -2.93, "lower_mark_eV": -5.4, "upper_mark_eV": -0.7}}, "states_at_the_fermi_level_per_eV_per_atom": 0.43, "mean_states_per_eV_per_atom_in_ranges_from_the_fermi_level": {"−1.5 to 0 eV": 0.56, "−0.3 to 0 eV": 0.42, "0 to 0.3 eV": 0.5, "0 to 1.5 eV": 0.22}, "shares_at_the_fermi_level_percent": {"Se 4p": 70, "Ag 4d": 20, "Bi 6p": 3, "Bi 6s": 1, "the rest": 5}, "states_at_the_fermi_level_per_eV_per_atom_of_its_element": {"Ag 4d": 0.21, "Bi 6s": 0.042, "Bi 6p": 0.18, "Se 4p": 0.61}}, "structure": {"cell": {"a": 7.2, "b": 11.656, "c": 7.088, "beta": 113.4}, "sites": [["Ag", "2a", 0, 0, 0], ["Ag", "4g", 0, 0.3346, 0], ["Ag", "4h", 0, 0.1634, 0.5], ["Bi", "2d", 0, 0.5, 0.5], ["Se", "4i", 0.2829, 0, 0.768], ["Se", "8j", 0.1937, 0.1666, 0.2549]], "relaxed_in": "r²SCAN", "starting_structure": "a calculated one from the Alexandria database"}, "ground_state": {"method": "r²SCAN", "program": "our DFT code", "energy_above_hull_meV_per_atom": 45, "magnetic_order": "none"}, "notes_on_the_results": {"notes": ["Part of Bi 6p lies far down, among the s bands, which pull its lower mark down to −11.4 eV, and can pull its centre too, which comes out at −4.25 eV, so neither is given as a value.", "Within 1.5 eV of the Fermi level the density of states, per eV and atom and averaged over about 0.1 eV, is highest (0.80) at the lower end of that range. Unaveraged, it is under 0.002, as in a gap or a very light band, from about +0.87 to +1.52 eV."]}, "run_times": {"this_property": ["Our DFT code, r²SCAN single point with density of states (12 atoms, 6×6×6 k-mesh, 1,440-point k-mesh for the density of states): 2.4 min on 16 vCPUs (Intel Xeon)."]}}